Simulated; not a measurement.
{"material": "GaN with Ca on 12.5% of the cation sites and Si on 12.5% of the cation sites, stress-free", "series": ["GaN with 6 X on cation sites and 6 Si on cation sites, in a cell of 48 formula units, stress-free: the element X changes", "GaN with 6 Ca on cation sites and 6 X on cation sites, in a cell of 48 formula units, stress-free: the element X changes", "GaN with n Ca on cation sites and n Si on cation sites, in a cell of 48 formula units, stress-free: the number n changes"], "method": "Plane-wave PAW DFT in our DFT code, with static nuclei, in a neutral periodic cell of 48 formula units, Ga36Ca6Si6N48. Structures were searched with the learned potential PET-MAD, which also proposed the steps, and relaxed on r²SCAN+rVV10's forces at the k-point (¼, ¼, ¼). Values in r²SCAN, PBEsol and LDA are each relaxed again in that functional, on its own lattice, and HSE06's are single points on the r²SCAN+rVV10 structures. Energies, gaps and charges are taken on four k-points that include Γ, after a search for lower electronic states, which also tries spin in the main method, and in the others if the gap is narrow. A gap is between the last filled and the first empty level there, a defect's included. The smooth cutoff is centred at 570 eV, or 510 eV in HSE06. The cell's size and c/a are free, and it keeps its hexagonal shape. The cations are in one fixed quasi-random arrangement. Coordinations are Hoppe's effective ones, with their weighted bond lengths. The dopants' and vacancies' sites aren't searched again in the reversed state, so it can differ in energy. Uniform reversal is a climbing elastic band on which the columns of atoms along c are held in step. The atoms are otherwise free. A barrier is its top over the starting state. That top wasn't tested for a second unstable direction, so a lower way may lie beside it. The polarisation is half the charge that a reversal moves along c, by Berry phases. Those phases, and the images' and the reversed state's energies, are at (¼, ¼, ¼). The steepest slope is the field along c at which the band's own path would run downhill throughout. Nothing is relaxed in a field, so it only estimates the intrinsic coercive field. Real films switch by nuclei and moving walls, at lower fields. The free path holds no atoms, and its barrier depends on the cell's size. It was searched with PET-MAD, on which its way between the saddles rests. The other methods have only the saddle that is highest in the main one.", "known_errors": ["The checks against measurements give mean differences, for r²SCAN+rVV10 unless another method is named. Our marks were set beforehand. A value's is in brackets, and changes between compositions or stresses have to be within 50% of their size, with 80% going the right way.", "The polarisation, against the remanent one of AlScN, AlBN, AlYN, AlGdN, GaScN and ZnMgO films: 7% off on 15 values (mark 10%); the changes are 37% off; 6 of 6 go the right way. This met our marks.", "The steepest slope of a uniform reversal's energy against its polarisation, in stress-free cells, against alloy films' coercive fields: 4.0 times as large on 9 values (mark 50%). This missed our marks. In clamped AlScN it's 6 times. Films switch by nuclei and moving walls.", "That slope's relative changes, against those of coercive fields: the changes are 39% off; 12 of 14 go the right way. This met our marks.", "Barriers have no measured values. Other dopants weren't checked, nor the effects of vacancies.", "VASP's r²SCAN+rVV10 differs by 1% on 6 barriers (of 228 meV per formula unit on average).", "In undoped crystals, on 24 barriers (of 409 meV per formula unit on average), the differences from the RPA are 3% for r²SCAN+rVV10, 4% for r²SCAN, 8% for PBEsol, 4% for LDA and 2% for HSE06.", "The free path is searched twice, the second time harder, and the lower sound one is kept. ", "Our DFT code warns that the Berry phases' mesh is coarse, but 2×2×4 k-points changed 7 polarisations by 0.2% at most.", "Another quasi-random arrangement of the dopants changed 12 uniform barriers by 4% on average, and 19 meV per formula unit at most."], "starting_state": {"r²SCAN+rVV10": {"a_A": 3.22, "c_A": 5.203, "c_over_a": 1.616, "mean_u": 0.3789, "least_and_most_buckling_of_a_column_A": [0.28, 0.79], "volume_per_cation_site_A3": 23.36, "by_element": {"Ga": {"coordination": 3.8, "bond_A": 1.945, "bader_charge_e": 1.65}, "Si": {"coordination": 3.9, "bond_A": 1.78, "bader_charge_e": 3.13}, "Ca": {"coordination": 4.0, "bond_A": 2.244, "bader_charge_e": 1.44}, "N": {"coordination": 3.5, "bond_A": 1.916, "bader_charge_e": -1.81}}}, "gap_eV": {"r²SCAN+rVV10": 1.71, "HSE06": 2.6}}, "uniform_reversal": {"by the layered hexagonal structure": {"motion": "Each buckled layer flattens, and buckles the other way.", "barrier_meV_per_formula_unit": {"r²SCAN+rVV10": 414.2, "r²SCAN": 421.3, "PBEsol": 379.4, "LDA": 389.4, "HSE06": 420.1}, "polarisation_uC_per_cm2": {"r²SCAN+rVV10": 129.9, "r²SCAN": 129.2, "PBEsol": 129.5, "LDA": 132.1}, "steepest_slope_as_a_field_there_and_back_MV_per_cm": {"r²SCAN+rVV10": [41.6, 42.9], "r²SCAN": [42.9, 46.1], "PBEsol": [39.3, 40.2], "LDA": [40.5, 41.5]}, "reversed_state's_energy_meV_per_formula_unit": {"r²SCAN+rVV10": -4.2, "r²SCAN": -3.8, "PBEsol": -3.8, "LDA": -4.2}, "r²SCAN+rVV10": {"anions'_mean_travel_against_the_cations_A": 1.264, "effective_charge_of_an_anion_over_that_travel_e": -3.0, "images": {"charge_switched_uC_per_cm2": [0.0, 4.2, 12.5, 27.8, 53.5, 88.8, 128.8, 171.7, 207.3, 232.1, 247.0, 255.4, 259.7], "energy_meV_per_formula_unit": [0.0, 16.6, 67.6, 153.8, 269.0, 373.9, 414.4, 369.9, 265.7, 153.4, 66.2, 13.6, -4.2], "largest_force_left_eV_per_A": 0.03}}, "top": {"r²SCAN+rVV10": {"a_A": 3.379, "c_A": 4.592, "c_over_a": 1.359, "mean_u": 0.4997, "least_and_most_buckling_of_a_column_A": [-0.01, 0.02], "volume_per_cation_site_A3": 22.7, "by_element": {"Ga": {"coordination": 3.7, "bond_A": 1.963, "bader_charge_e": 1.68}, "Si": {"coordination": 4.1, "bond_A": 1.829, "bader_charge_e": 3.1}, "Ca": {"coordination": 4.7, "bond_A": 2.263, "bader_charge_e": 1.43}, "N": {"coordination": 3.5, "bond_A": 1.945, "bader_charge_e": -1.82}}}, "gap_eV": {"r²SCAN+rVV10": 1.61, "HSE06": 2.44}}}}, "lowest_free_path_found": {"search": "PET-MAD relaxed 10 paths, towards 1 reversed state. The one that was kept, by its r²SCAN+rVV10 top, began as the route by the layered hexagonal structure, taken by single columns. It has 19 high summits in PET-MAD, of which r²SCAN+rVV10 refined 1.", "barrier_meV_per_formula_unit": {"r²SCAN+rVV10": 89.3, "r²SCAN": 85.1, "PBEsol": 83.8, "LDA": 89.3, "HSE06": 83.1}, "r²SCAN+rVV10": {"barrier_eV_per_cell": 4.29, "barrier_over_the_lowest_uniform_one": 0.22, "columns_at_the_top": {"under a fifth of the way": 17, "on their way": 1, "over four fifths of the way": 6}}, "top": {"r²SCAN+rVV10": {"a_A": 3.236, "c_A": 5.243, "c_over_a": 1.62, "mean_u": 0.4382, "least_and_most_buckling_of_a_column_A": [-0.68, 0.81], "volume_per_cation_site_A3": 23.77, "by_element": {"Ga": {"coordination": 3.8, "bond_A": 1.944, "bader_charge_e": 1.66}, "Si": {"coordination": 3.8, "bond_A": 1.767, "bader_charge_e": 3.11}, "Ca": {"coordination": 3.9, "bond_A": 2.241, "bader_charge_e": 1.44}, "N": {"coordination": 3.4, "bond_A": 1.913, "bader_charge_e": -1.81}}}, "gap_eV": {"r²SCAN+rVV10": 1.75, "HSE06": 2.65}}}, "changes": {"from": "GaN, stress-free", "the barrier to uniform reversal by the layered hexagonal structure, in meV per formula unit": {"r²SCAN+rVV10": -76.0, "r²SCAN": -74.1, "PBEsol": -88.7, "LDA": -97.6, "HSE06": -69.6, "methods_agree_on_the_sign": "yes"}, "the barrier on the lowest free path found, in meV per formula unit": {"r²SCAN+rVV10": -36.9, "r²SCAN": -34.9, "PBEsol": -34.7, "LDA": -37.3, "HSE06": -33.3, "methods_agree_on_the_sign": "yes"}, "the polarisation that reverses by the layered hexagonal structure, in μC/cm²": {"r²SCAN+rVV10": -4.3, "r²SCAN": -4.3, "PBEsol": -4.2, "LDA": -4.5, "methods_agree_on_the_sign": "yes"}}, "r²SCAN+rVV10_structure_at_the_top_by_the_layered_hexagonal_structure": {"cell_A": [[10.136, 0.0, 0.0], [0.0, 11.704, 0.0], [0.0, 0.0, 9.184]], "fractional_positions": {"Ga": "0.0032 0.9927 0.9822; 0.1678 0.2552 0.9673; 0.9991 0.1704 0.2163; 0.1636 0.4153 0.2178; 0.9968 0.9980 0.4572; 0.1642 0.2562 0.4709; 0.9945 0.1658 0.7224; 0.1506 0.4176 0.7180; 0.9999 0.5009 0.9746; 0.9965 0.6579 0.2242; 0.1701 0.9191 0.2235; 0.9973 0.4989 0.4657; 0.1598 0.7413 0.4617; 0.9934 0.6666 0.7196; 0.1595 0.9095 0.7211; 0.3367 0.1789 0.2221; 0.4974 0.4214 0.2210; 0.4979 0.2620 0.4893; 0.3258 0.4987 0.9453; 0.5041 0.7348 0.9908; 0.5036 0.9326 0.2163; 0.5083 0.7379 0.4485; 0.5116 0.9065 0.7243; 0.8332 0.2549 0.9712; 0.6632 0.1823 0.2221; 0.6702 0.9998 0.4621; 0.8329 0.2479 0.4679; 0.6700 0.1683 0.7183; 0.8404 0.4144 0.7178; 0.6724 0.4967 0.9644; 0.8390 0.7470 0.9823; 0.8293 0.9205 0.2123; 0.6701 0.5000 0.4743; 0.8329 0.7540 0.4563; 0.6875 0.6720 0.7195; 0.8380 0.9181 0.7260", "Si": "0.1611 0.7414 0.9928; 0.5008 0.2660 0.9524; 0.3342 0.6461 0.2183; 0.3229 0.5006 0.4842; 0.8339 0.4156 0.2227; 0.6698 0.6507 0.2195", "Ca": "0.3311 0.9988 0.9734; 0.3379 0.9957 0.4675; 0.3279 0.1616 0.7165; 0.5036 0.4334 0.7161; 0.3322 0.6868 0.7183; 0.6673 0.0105 0.9730", "N": "0.9965 0.0039 0.2185; 0.1626 0.2531 0.2132; 0.9995 0.1667 0.4630; 0.1690 0.4256 0.4574; 0.0040 0.0026 0.7204; 0.1413 0.2604 0.7231; 0.9979 0.1637 0.9753; 0.1635 0.4220 0.9741; 0.9864 0.4898 0.2238; 0.1831 0.7243 0.2004; 0.9957 0.6628 0.4531; 0.1465 0.8982 0.4440; 0.9934 0.5045 0.7164; 0.1377 0.7549 0.7554; 0.0077 0.6635 0.9930; 0.1506 0.8884 0.0034; 0.3312 0.0131 0.2199; 0.5017 0.2617 0.2076; 0.3338 0.1915 0.4619; 0.4884 0.4337 0.4616; 0.3365 0.9624 0.7196; 0.5169 0.2516 0.7362; 0.3483 0.1998 0.9764; 0.4968 0.4222 0.9758; 0.3270 0.4988 0.2368; 0.4989 0.6935 0.2210; 0.3264 0.6547 0.4490; 0.5243 0.8954 0.4274; 0.3037 0.4996 0.6896; 0.5335 0.7490 0.7179; 0.3222 0.6602 0.9880; 0.5062 0.8890 0.0113; 0.6752 0.0182 0.2303; 0.8340 0.2649 0.2197; 0.6620 0.1744 0.4695; 0.8326 0.4141 0.4472; 0.6690 0.0010 0.7050; 0.8340 0.2528 0.7193; 0.6557 0.2024 0.9728; 0.8379 0.4193 0.9927; 0.6823 0.4953 0.2208; 0.8204 0.7437 0.2198; 0.6759 0.6593 0.4332; 0.8347 0.9164 0.4665; 0.6976 0.5137 0.7176; 0.8408 0.7544 0.7178; 0.6756 0.6569 0.0053; 0.8471 0.9059 0.9711"}}, "run_times": ["one route's r²SCAN+rVV10 relaxations and elastic bands in our DFT code, with starts and steps from PET-MAD (96 atoms): 1,234 s on 8 vCPUs (Intel Xeon).", "a search for paths with PET-MAD, and its r²SCAN+rVV10 saddles in our DFT code, 2 runs (96 atoms): 1,969 to 7,324 s each on 16 vCPUs (Intel Xeon).", "r²SCAN+rVV10 single points in our DFT code, with a search for lower electronic states and Bader charges (96 atoms): 737 s on 8 vCPUs (Intel Xeon).", "the phases, bands and saddle relaxed again in r²SCAN, in our DFT code, with steps from PET-MAD (96 atoms): 918 s on 8 vCPUs (Intel Xeon).", "r²SCAN single points in our DFT code, with a search for lower electronic states (96 atoms): 112 s on 8 vCPUs (AMD EPYC).", "the phases, bands and saddle relaxed again in PBEsol, in our DFT code, with steps from PET-MAD (96 atoms): 629 s on 8 vCPUs (Intel Xeon).", "PBEsol single points in our DFT code, with a search for lower electronic states (96 atoms): 139 s on 8 vCPUs (Intel Xeon).", "the phases, bands and saddle relaxed again in LDA, in our DFT code, with steps from PET-MAD (96 atoms): 529 s on 8 vCPUs (Intel Xeon).", "LDA single points in our DFT code, with a search for lower electronic states (96 atoms): 220 s on 8 vCPUs (Intel Xeon).", "HSE06 single points in our DFT code, with a search for lower electronic states (96 atoms): 1,641 s on 16 vCPUs (Intel Xeon).", "r²SCAN+rVV10 single points in our DFT code, with a search for lower electronic states and Berry phases (96 atoms): 209 s on 16 vCPUs (Intel Xeon).", "r²SCAN single points in our DFT code, with a search for lower electronic states and Berry phases (96 atoms): 216 s on 8 vCPUs (Intel Xeon).", "PBEsol single points in our DFT code, with a search for lower electronic states and Berry phases (96 atoms): 210 s on 8 vCPUs (Intel Xeon).", "LDA single points in our DFT code, with a search for lower electronic states and Berry phases (96 atoms): 154 s on 8 vCPUs (Intel Xeon)."]}